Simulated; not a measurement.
{"formula": "Na2CoP2O7", "space_group": "P4_2/mnm", "property": "refractive index and optical absorption", "method": {"name": "r²SCAN+U by independent particles, moved to HSE06's gap, without excitons, local fields, phonons or spin–orbit coupling", "program": "dft", "known_error": "We have no test on magnets, and in our tests on 54 other crystals with direct gaps over 1.2 eV, it missed the refractive index measured below the gap by 3% on average."}, "notes": ["In a magnet one shift for all transitions is crude, and those within an ion's own shell, which colour many such crystals, are missing.", "The onsets share the error of HSE06's gap. In our tests on 44 magnetic insulators of 3d metals, HSE06 missed the measured gap, mostly an edge of absorption, by 0.7 eV on average, and was usually too wide.", "The remaining notes are on the crystal's structure and ground state.", "A real form can lie above another if it is made at high pressure or temperature. DFT can also misrank two forms, as r²SCAN puts rutile above anatase, and hcp Co above bcc.", "In our tests on oxides, the gap in r²SCAN with a U missed measured ones by 0.5 eV on average, and was about as often too wide as too narrow.", "r²SCAN+U can choose the wrong magnetic order, or give one to a crystal that really has none."], "structure": {"cell": {"a": 7.751, "c": 10.257}, "sites": [["Na", "4f", 0.1451, 0.1451, 0], ["Na", "4g", 0.3064, 0.6936, 0], ["Co", "4d", 0, 0.5, 0.25], ["P", "8j", 0.3616, 0.3616, 0.2083], ["O", "4e", 0, 0, 0.3478], ["O", "8j", 0.3627, 0.3627, 0.3548], ["O", "16k", 0.0803, 0.6935, 0.3561]], "relaxed_in": "r²SCAN+U (U = 2.3 eV on Co)", "starting_structure": "a calculated one from the Materials Project"}, "values": {"refractive_index_at_long_wavelengths": 1.57, "electronic_permittivity": 2.46, "refractive_index_at_589_nm": 1.58, "refractive_index_at_589_nm_by_polarisation": {"across c": 1.59, "along c": 1.58}, "birefringence_at_long_wavelengths": 0.007, "birefringence_at_589_nm": 0.009, "abbe_number": 63, "onset_of_direct_absorption_at_1_per_μm_eV": 5.27, "onset_above_band_gap_eV": 0.13, "onset_of_direct_absorption_at_10_per_μm_eV": 6.38, "direct_absorption_at_589_nm_per_μm": 0, "efficiency_of_an_ideal_solar_cell_0.5_μm_thick_by_direct_absorption_percent": 0.0}, "ground_state": {"method": "r²SCAN+U", "program": "dft", "energy_above_hull_meV_per_atom": 11, "magnetic_order": "antiferromagnetic"}, "notes_on_the_results": {"notes": ["Every transition is moved up by 1.09 eV, which makes the least direct gap 5.27 eV, as in HSE06. The band gap in HSE06 is 5.14 eV, and without phonons nothing is absorbed between the two.", "The transition across r²SCAN+U's least direct gap, at A, is weak: its Kane energy 2|p|²/m is 0.12 eV, as a mean over polarisations (0.17 across c and 0.00 along c). Several states lie at each end, and the Kane energy is summed over those at one end. No transition at that point up to 3.0 eV higher has a mean Kane energy of 1 eV.", "Some polarisation reaches 1 per μm at 5.27 eV, and each has done so by 5.81 eV. But they don't all reach it at once until 6.27 eV. By axis, it is first reached at 5.27 eV across c and 5.81 eV along c.", "Up to 12 eV, the mean ε₂, smoothed by 0.1 eV, has peaks of 0.40 at 6.4 eV, 0.66 at 7.2 eV and 2.4 at 11.3 eV.", "The remaining notes are on the crystal's structure and ground state.", "The crystal lies 11 meV per atom above another structure of this formula, one built by analogy with a form of Na₂ZnP₂O₇, in space group P2_1/c."]}, "run_times": {"this_property": ["HSE06 single point with band energies (48 atoms, 8 k-points, bands at 3 k-points, spin-polarised): 94 s on 16 vCPUs (AMD EPYC).", "r²SCAN+U single point with independent-particle optics (48 atoms, 64 k-points, 330 bands, k·p interpolation between the k-points, spin-polarised): 3.2 min on 16 vCPUs (AMD EPYC).", "r²SCAN+U single point with independent-particle optics (48 atoms, 64 k-points, 1 k-point for the optics, 100 empty bands, spin-polarised): 2.5 min on 16 vCPUs (AMD EPYC).", "Together these used 1.9 vCPU-hours."]}}